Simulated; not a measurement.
{"material": "A free film of brookite (Pbca) TiO2 with (111) faces, 3 layers of cations thick, at its crystal's own lattice, bare", "series": ["A free film of brookite (Pbca) TiO2 with (111) faces, at its crystal's own lattice, bare. What changes is the thickness."], "method": "Plane-wave PAW DFT in VASP 6.6.1, with static nuclei and a 600 eV cutoff, on a neutral periodic film of Ti24O48 with 14 Å of vacuum and a dipole correction. It was cut from the crystal's r²SCAN+rVV10 structure (indexed on a cell of 9.167, 5.441 and 5.123 Å at 90.0°, 90.0° and 90.0°), with a face of 7.474 × 10.501 Å at 109.5°. Energies are on a 2×1 k-mesh that is shifted off Γ. Levels are on a 2×2 one with Γ, which can miss a band's edge, and so are HSE06's energies, as differences from r²SCAN+rVV10's. One-shot HSE06 is HSE06's energy and levels on r²SCAN+rVV10's orbitals, without self-consistency. There is no vibrational energy, substrate or electrode. The learned potential PET-MAD, with an electrostatic term of ours, relaxed 2794 arrangements of a face on 4 cuts of the crystal, with the inside held, and then 44 whole films. It also relaxed 1 start made from the forms that like films take at another thickness or strain, in a smaller cell or in a like compound. With steps from PET-MAD, r²SCAN+rVV10 relaxed 1 structure. No larger cell was searched, and no other phase unless this film or a like one fell into it. Every atom was free, with no symmetry. The other functionals' values are single points on that structure and on its crystal's. By our own marks, a film keeps its phase if at most a twentieth of its middle layers' bonds break, as few are new, and as vectors they lie within 0.35 Å of the crystal's on average. A bond that moves by over 1.2 Å counts as broken.", "known_errors": ["r²SCAN+rVV10's bare surface energies, as means over Wulff shapes, against 17 measured on oxides, nearly all by calorimetry on powders: 28% off on average (our mark is 25%), and 7 are too large in size; the changes between them are 79% off (mark 50%), and 37 of 49 go the right way. This missed our marks. The measurements disagree too: monoclinic ZrO2 has 3.45 J/m² by its heat of solution (Radha et al., 2009), and 1.93 by that of adsorbing water (Drazin and Castro, 2015).", "r²SCAN+rVV10's shifts of the outer atoms, against 18 from diffraction on TiO2, Al2O3, MgO and ZnO: 64% off on average (our mark is 40%), and 12 are too large in size; 16 of 18 have the right sign. This missed our marks.", "The crystals' ionisation energies in HSE06, one-shot or self-consistent, against 9 from photoemission on oxides and GaN: 7% off on average (our mark is 10%), and 3 are too large in size; the changes between them are 71% off (mark 50%), and 24 of 27 go the right way. This missed our marks.", "A search with twice the effort, from another seed, found a lower form, by over 0.02 J/m², in 0 of 40 bare films that keep their phase. The largest gain was 0.00 J/m², or 0% of their mean surface energy.", "The records give the forms so found, but a film with no such start may have missed as much.", "In PBEsol, Quantum ESPRESSO's energies for each area differ from VASP's by 1.1% on average, in 82 of our bare films.", "On average over the 83 of our bare TiO2 films that had both, one-shot HSE06 differs from self-consistent HSE06 by 1.2% in the energy for each area, -0.04 eV (-0.4%) in the ionisation energy and +0.40 eV (+10.1%) in the gap.", "All these functionals put the anatase, brookite and α-PbO₂-type crystals under rutile, but calorimetry has the first two 27 and 7 meV per cation over it (Ranade et al., 2002), so comparisons of TiO2's phases are biased against rutile."], "thickness_at_the_crystal's_density_nm": 1.04, "r²SCAN+rVV10_phase": "Of the 78 bonds that its middle has as cut, it has broken 0, and it has made 0 new. As vectors they lie 0.18 Å from the crystal's. The coordination there is 5.5. So it keeps its phase.", "energies": {"about": "The film's energy over that of its crystal, for the area of its two faces, so it's their mean.", "surface_energy_J_per_m2": {"r²SCAN+rVV10": 1.196, "r²SCAN": 0.981, "PBEsol": 0.875, "LDA": 1.098, "one-shot HSE06": 0.848, "spread_as_percent_of_the_main_value": 29}, "the_compound's_usual_phase": "rutile (P4₂/mnm)", "the_film's_energy_over_that_phase's_crystal_meV_per_cation": {"r²SCAN+rVV10": 444.4, "r²SCAN": 348.6, "PBEsol": 294.7, "LDA": 390.6, "one-shot HSE06": 283.5}, "its_own_crystal's_part_of_that_meV_per_cation": {"r²SCAN+rVV10": -15.8, "r²SCAN": -28.7, "PBEsol": -41.9, "LDA": -31.7, "one-shot HSE06": -42.7}}, "r²SCAN+rVV10_stress": {"about": "The film's stress beyond its crystal's, as the mean of its two faces. It's positive where a face would shrink, and x is along the cell's first axis.", "surface_stress_N_per_m": {"xx": 0.71, "yy": -0.62, "xy": 0.19}}, "levels_eV": {"the_top's_vacuum_over_the_bottom's": {"r²SCAN+rVV10": 0.0, "r²SCAN": 0.0, "PBEsol": 0.0, "LDA": 0.0}, "about_the_edges": "Against the vacuum beside each face. The film's own edges are its last filled and first empty levels, wherever in the film they lie. The crystal's edges are those of the bulk, placed by the mean potential at the middle layers' cations, so they leave out surface states and confinement.", "the_film's_own_edges": {"r²SCAN+rVV10": {"top": {"ionisation_energy": 7.6, "electron_affinity": 4.62}, "bottom": {"ionisation_energy": 7.6, "electron_affinity": 4.62}, "gap": 2.98}, "one-shot HSE06": {"top": {"ionisation_energy": 8.3, "electron_affinity": 3.77}, "bottom": {"ionisation_energy": 8.3, "electron_affinity": 3.77}, "gap": 4.52}}, "the_crystal's_edges": {"r²SCAN+rVV10": {"top": {"ionisation_energy": 7.47, "electron_affinity": 4.75}, "bottom": {"ionisation_energy": 7.47, "electron_affinity": 4.75}, "gap": 2.73}, "one-shot HSE06": {"top": {"ionisation_energy": 8.15, "electron_affinity": 3.92}, "bottom": {"ionisation_energy": 8.15, "electron_affinity": 3.92}, "gap": 4.23}}}, "r²SCAN+rVV10_structure": {"about": "Coordinations are Hoppe's effective ones, with their weighted bond lengths. An anion's charge is Bader's, with its hydrogens'. A face's anions are those down to 1.2 Å under its outer layer of cations. As cut, each layer has cations at more than one height, and the spacings are between the layers' mean heights, not between single planes.", "space_group_within_0.05_A": "P-1", "its_cut_leaves_two_like_faces": true, "the_crystal": {"coordination": 5.8, "bond_A": 1.943, "bader_charge_e": 2.35, "anions": ["16 O on 3 cations at 1.96 Å, -1.18 e"]}, "layers_of_cations_from_the_top": {"coordination": [4.8, 5.5, 4.8], "bond_A": [1.898, 1.936, 1.898], "bader_charge_e": [2.29, 2.33, 2.29]}, "spacings_between_them_A": [3.449, 3.449], "their_changes_from_the_crystal's_percent": [-0.2, -0.2], "each_face's_anions_and_any_foreign_ones_inside": {"top": ["5 O on 2 cations at 1.82 Å, -1.06 e", "9 O on 3 cations at 1.97 Å, -1.19 e"], "bottom": ["5 O on 2 cations at 1.82 Å, -1.06 e", "9 O on 3 cations at 1.97 Å, -1.19 e"]}, "cell_A": [[7.474, 0.0, 0.0], [-3.512, 9.897, 0.0], [0.0, 0.0, 24.9]], "fractional_positions": {"O": "0.3337 0.3686 0.7195; 0.6921 0.5461 0.6879; 0.6570 0.2641 0.6878; 0.1943 0.0288 0.6839; 0.0164 0.7582 0.6667; 0.0065 0.2328 0.6578; 0.5188 0.9823 0.6558; 0.0356 0.5177 0.6504; 0.8447 0.9958 0.6356; 0.3353 0.4678 0.6286; 0.3581 0.7446 0.6270; 0.3676 0.2324 0.6126; 0.6706 0.4372 0.5974; 0.7089 0.7172 0.5939; 0.1748 0.9554 0.5886; 0.7253 0.1959 0.5793; 0.0327 0.6453 0.5614; 0.5932 0.8993 0.5467; 0.0490 0.1286 0.5465; 0.0935 0.4081 0.5446; 0.3928 0.6143 0.5294; 0.4170 0.1035 0.5137; 0.9135 0.8471 0.5075; 0.4248 0.3714 0.5044; 0.7378 0.3330 0.4956; 0.2491 0.8573 0.4926; 0.7456 0.6009 0.4863; 0.7698 0.0901 0.4706; 0.0691 0.2963 0.4554; 0.1136 0.5758 0.4535; 0.5695 0.8051 0.4533; 0.1298 0.0590 0.4386; 0.4373 0.5086 0.4207; 0.9878 0.7490 0.4114; 0.4536 0.9871 0.4061; 0.4920 0.2672 0.4026; 0.7949 0.4720 0.3874; 0.8045 0.9599 0.3730; 0.8273 0.2366 0.3714; 0.3179 0.7086 0.3645; 0.1270 0.1867 0.3496; 0.6438 0.7221 0.3442; 0.1561 0.4716 0.3421; 0.1462 0.9463 0.3333; 0.9683 0.6756 0.3162; 0.5055 0.4403 0.3123; 0.4705 0.1583 0.3122; 0.8288 0.3358 0.2805", "Ti": "0.1547 0.4015 0.6781; 0.5260 0.3806 0.6693; 0.2378 0.8868 0.6490; 0.7272 0.1438 0.6484; 0.8522 0.6121 0.6327; 0.1190 0.1011 0.6269; 0.6237 0.8600 0.6146; 0.2292 0.5848 0.5893; 0.5407 0.2951 0.5553; 0.9181 0.2478 0.5201; 0.6553 0.7251 0.5148; 0.1342 0.0020 0.5096; 0.0284 0.7024 0.4904; 0.5073 0.9793 0.4852; 0.2445 0.4566 0.4799; 0.6219 0.4093 0.4447; 0.9334 0.1196 0.4107; 0.5389 0.8444 0.3854; 0.0436 0.6033 0.3731; 0.3104 0.0923 0.3674; 0.4354 0.5606 0.3516; 0.9248 0.8177 0.3510; 0.6365 0.3238 0.3307; 0.0079 0.3029 0.3219"}}, "run_times": ["a crystal's r²SCAN+rVV10 relaxation in VASP, with steps from PET-MAD, 2 runs (12 to 24 atoms): 394 to 976 s each on 16 vCPUs (AMD EPYC, Intel Xeon).", "a search of the faces with the learned potential PET-MAD, 3 runs (72 atoms): 408 to 4,304 s each on 16 vCPUs (AMD EPYC).", "a film's r²SCAN+rVV10 relaxation in VASP, with steps from PET-MAD (72 atoms): 846 s on 32 vCPUs (Intel Xeon).", "relaxations with the learned potential PET-MAD, 2 runs (72 atoms): 45 to 64 s each on 8 vCPUs (AMD EPYC).", "a film's single points in VASP, in r²SCAN+rVV10, r²SCAN, PBEsol and the LDA, with Bader's charges by critic2 (72 atoms): 2,148 s on 32 vCPUs (AMD EPYC).", "a film's one-shot HSE06 single point in VASP, after one in r²SCAN+rVV10 (72 atoms): 2,080 s on 32 vCPUs (AMD EPYC).", "a crystal's single points in VASP, in r²SCAN+rVV10, r²SCAN, PBEsol and the LDA, with Bader's charges by critic2, 2 runs (24 atoms): 380 to 640 s each on 16 vCPUs (AMD EPYC, Intel Xeon).", "a crystal's one-shot HSE06 single point in VASP, after one in r²SCAN+rVV10, 2 runs (24 atoms): 318 to 846 s each on 16 vCPUs (AMD EPYC).", "a crystal's r²SCAN+rVV10 relaxation in VASP, with steps from PET-MAD, 2 runs (6 atoms): 218 to 370 s each on 8 vCPUs (AMD EPYC, Intel Xeon).", "a crystal's single points in VASP, in r²SCAN+rVV10, r²SCAN, PBEsol and the LDA, with Bader's charges by critic2 (6 atoms): 170 s on 8 vCPUs (AMD EPYC).", "a crystal's one-shot HSE06 single point in VASP, after one in r²SCAN+rVV10 (6 atoms): 351 s on 8 vCPUs (AMD EPYC)."]}